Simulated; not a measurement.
{"formula": "Tm2Co3Si5", "space_group": "C2/c", "property": "electric field gradients and quadrupole couplings", "method": {"name": "r²SCAN", "program": "our DFT code", "known_error": "In our tests on 74 crystals, none a known magnet or with a U, 83 quadrupole couplings lay typically 10% from the measured ones, but small ones can be far off, and in four salts with nearly degenerate d orbitals Fe's Mössbauer splittings were mostly 1.6 to 3 times too large."}, "notes": ["The gradients are for atoms at rest. Vzz is the tensor's principal value of largest size. A coupling is the size of eQVzz/h, for the isotope's tabulated quadrupole moment Q (Stone, IAEA, INDC(NDS)-0833, 2021). A site's number counts its element's sites in the structure's order.", "The gradients are those of the magnetic state, whose order, uneven filling of the orbitals or slight distortion can give a site a gradient or an asymmetry that the structure's symmetry forbids. Where it makes a site's atoms differ, the largest is given. An NQR line leaves out the hyperfine field of that order, which would split it.", "In our tests on five metals of lanthanides with 4f in the core, each relaxed in both codes, our DFT code's and VASP's gradients at atoms other than the lanthanide and Pt differed by up to a quarter, and small ones and their asymmetries by more.", "Any hyperfine field from the 4f moments of Tm is left out.", "The remaining notes are on the crystal's structure and ground state.", "Tm is calculated as trivalent, with its 4f electrons held in the core, so their moment and levels are left out. Its PAW file is pslibrary's, regenerated with an added f projector that was set by agreement with VASP.", "r²SCAN can give a metal moments that are too large, or that the real one lacks, and can choose the wrong order."], "caution": "Some of these results are doubtful; see the notes after them.", "values": {"sites": {"Tm": {"Vzz_1e21_V_per_m2": null}, "Co1": {"Vzz_1e21_V_per_m2": -2.8, "asymmetry": 0.96, "Vzz_axis": "at 39° to its shortest bond (to Si)", "isotope": "59Co", "quadrupole_coupling_size_MHz": 28.5, "highest_NQR_line_MHz": 5.5}, "Co2": {"Vzz_1e21_V_per_m2": -4.34, "asymmetry": 0.64, "Vzz_axis": "at 85° to its shortest bond (to Si)", "isotope": "59Co", "quadrupole_coupling_size_MHz": 44.1, "highest_NQR_line_MHz": 9.03}, "Si1": {"Vzz_1e21_V_per_m2": -2.68, "asymmetry": 0.42}, "Si2": {"Vzz_1e21_V_per_m2": -2.59, "asymmetry": 0.05}, "Si3": {"Vzz_1e21_V_per_m2": 5.07, "asymmetry": 0.3}, "Si4": {"Vzz_1e21_V_per_m2": -4.04, "asymmetry": 0.16}}}, "structure": {"cell": {"a": 10.591, "b": 11.284, "c": 5.427, "beta": 118.5}, "sites": [["Tm", "8f", 0.233, 0.1367, 0.235], ["Co", "4e", 0, 0.5037, 0.25], ["Co", "8f", 0.0988, 0.1387, 0.6274], ["Si", "4e", 0, 0.0121, 0.25], ["Si", "4e", 0, 0.2703, 0.25], ["Si", "4e", 0, 0.7138, 0.25], ["Si", "8f", 0.1638, 0.4014, 0.1657]], "relaxed_in": "r²SCAN", "starting_structure": "a calculated one from the Materials Project"}, "ground_state": {"method": "r²SCAN", "program": "our DFT code", "energy_above_hull_meV_per_atom": 0, "magnetic_order_without_4f_moments": "ferromagnetic", "kind_of_order_is_decided_in_this_method": false}, "notes_on_the_results": {"notes": ["In 10²¹ V/m², Vzz comes out as −4.27 (asymmetry 0.59) at Tm. That isn't given as a value, since the 4f electrons are frozen as a round shell, which leaves out their own gradient.", "By Löwdin's projections, Co1's d orbitals hold 8.02 electrons, and dxy + dx²−y² − (dxz + dyz)/2 − dz² is −0.05, with z along the axis of Vzz; Co2's d orbitals hold 8.06 electrons, and dxy + dx²−y² − (dxz + dyz)/2 − dz² is −0.15, with z along the axis of Vzz. These counts move charge from anions to cations, so they compare only between sites with like neighbours, and to about 0.03 electron. A positive imbalance makes Vzz more positive, but uneven p orbitals, which aren't counted, often outweigh it.", "At Si1, Si2, Si3 and Si4, a coarser mesh of k-points may change the gradient by up to a quarter, or by 0.04 × 10²¹ V/m² where it is small.", "Where the asymmetry is near 1, Vzz's sign and axis say little.", "The remaining notes are on the crystal's structure and ground state.", "The crystal's relaxation began in space group Ibam with 20 atoms in the primitive cell, and didn't keep that symmetry.", "The magnetic order is undecided, since an order that lay near or below parallel spins in rougher runs has no final run on this structure."]}, "run_times": {"this_property": ["Our DFT code, r²SCAN single point with electric field gradients, 2 runs (40 atoms, spin-polarised): 3.8 min (120 k-points) and 13 min (225 k-points) on 16 vCPUs (AMD EPYC).", "Our DFT code, r²SCAN single point (40 atoms, 192 k-points, spin-polarised): 8.7 min on 16 vCPUs (AMD EPYC).", "Together these used 6.7 vCPU-hours."]}}